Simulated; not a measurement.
{"formula": "CaYAgSe3", "space_group": "Cmcm", "property": "spin–orbit splittings at the band edges", "method": {"name": "r²SCAN with spin–orbit coupling", "program": "dft", "known_error": "In our tests on 11 semiconductors with no atom heavier than tellurium, r²SCAN's split-off energies were typically 5% under the measured ones (in Carrier and Wei, arXiv:cond-mat/0403409), while its gaps are usually too narrow, and its spin splittings have had only one test against measurement (Sakano et al., arXiv:1205.3005)."}, "notes": ["The bands, and so the gap, were made self-consistent with spin–orbit coupling, with no atom moved.", "The crystal has an inversion, which with time reversal keeps every level twofold, so no band's spins are split.", "Coordinates of k are in the reciprocal axes of the conventional cell.", "The remaining notes are on the crystal's structure and ground state.", "r²SCAN puts Cu's and Ag's filled d levels too high, so such a compound's gap is typically 0.6 to 1.1 eV too narrow, and can close."], "values": {"r²SCAN_gap_without_the_coupling_eV": 1.67, "r²SCAN_gap_with_the_coupling_eV": 1.61, "valence_top_at": "Γ", "conduction_bottom_at": "zone-boundary point k = (0, 1, 0)", "valence_split_off_energy_eV": 0.29, "valence_spin_splitting_meV": 0, "valence_spin_splitting_coefficient_α_eV_Å": 0, "conduction_spin_splitting_meV": 0, "conduction_spin_splitting_coefficient_α_eV_Å": 0}, "structure": {"cell": {"a": 4.077, "b": 13.495, "c": 10.726}, "sites": [["Ag", "4c", 0, 0.4777, 0.25], ["Ca", "4c", 0, 0.7607, 0.25], ["Y", "4a", 0, 0, 0], ["Se", "4c", 0, 0.1007, 0.25], ["Se", "8f", 0, 0.3567, 0.0624]], "relaxed_in": "r²SCAN", "starting_structure": "a calculated one from the Alexandria database"}, "ground_state": {"method": "r²SCAN", "program": "dft", "energy_above_hull_meV_per_atom": 61, "magnetic_order": "none"}, "notes_on_the_results": {"notes": ["Without the coupling, the valence edge at Γ has three levels within 282 meV. With it, the second pair of levels there lies 130 meV lower than the first, and the third 422 meV lower. That fits one threefold level which the crystal field has split, with a split-off energy of 287 meV, though the levels' orbitals weren't examined.", "Without the coupling, the conduction edge isn't a threefold level that lies clear of the other bands, so it gets no split-off energy."]}, "run_times": {"this_property": ["r²SCAN+SOC single point with band energies (12 atoms, 48 k-points, with a search for the band edges over many further k-points): 11 s on 16 vCPUs (AMD EPYC)."]}}